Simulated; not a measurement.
{"formula": "Zn2SiO4", "space_group": "I-42m", "property": "lattice thermal conductivity", "of": {"temperature_K": 600}, "method": {"name": "the phonons' Boltzmann equation with three-phonon, four-phonon and isotope scattering, and wave-like tunnelling between branches, on forces from r²SCAN", "program": "The DFT code, phono3py 4.13 and FourPhonon 1.3, with our own scripts for the force constants", "known_error": "In our test of r²SCAN near 300 K on 44 crystals that are bonded in three dimensions, it lay typically 13% above single crystals' measured values and 50% above polycrystals', and one in ten was off by a factor of 2."}, "notes": ["The crystal is taken as perfectly ordered, and any mixing of its elements on one kind of site, as in a solid solution, would usually lower the conductivity, and greatly if their masses differ widely.", "The conductivity is a mean over directions, for the perfect lattice as it is at 0 K, whether or not that survives to this temperature.", "The force constants were fitted to the forces in 148 randomly displaced supercells, with Born charges found by perturbation theory with r²SCAN.", "The strongest bonds set the cubic forces' share, which says little of a loosely held atom.", "The carriers' medians are weighted by the heat that each mode carries, and that of the free path needn't be the product of the other two. These medians follow whichever modes still carry the heat, so more scattering can raise them.", "Branches are counted from the lowest at each wavevector.", "The phonons' mesh has 1,694 wavevectors, and a listed mode's share of the heat is that of all its equivalent wavevectors together. The modes nearest Γ also stand for the longer waves that the mesh misses, so their shares, and those of the lowest frequencies, depend on the mesh. The four-phonon rates are sampled at random, so the lifetime and share of a mode that is scattered mostly that way can be far off.", "Tunnelling between branches is in the conductivity, and is left out of the shares of the heat and of the medians.", "Wavevectors q are in the reciprocal axes of the conventional cell.", "The remaining notes are on the crystal's structure and ground state.", "The gap in r²SCAN is typically 20 to 30% too narrow, by our tests."], "caution": "The crystal's structure or ground state is in some doubt; see the notes after the results.", "values": {"conductivity_W_per_m_K": 8.7, "conductivity_by_axis_W_per_m_K": {"a": 7.8, "b": 7.8, "c": 11}, "isotopically_pure_conductivity_W_per_m_K": 8.9, "conductivity_in_100_nm_grains_W_per_m_K": 5.2, "conductivity_by_axis_within_one_100_nm_grain_W_per_m_K": {"a": 4.7, "b": 4.7, "c": 6.1}, "frequency_below_which_heat_is_carried_in_100_nm_grains_cm-1": {"50%": 78, "90%": 146}, "percent_of_heat_by_the_lowest_three_branches_in_100_nm_grains": 87, "lattice_thermal_diffusivity_mm2_per_s": 2.9, "isochoric_heat_capacity_MJ_per_m3_K": 3.01, "heat_carriers": {"median_free_path_nm": 51, "median_speed_km_per_s": 3.2, "median_lifetime_ps": 15, "percent_of_heat_capacity_that_carries_half_the_heat": 0.69}, "frequency_below_which_heat_is_carried_cm-1": {"50%": 58, "90%": 117}, "percent_of_heat_by_frequency_cm-1": {"0 to 20": 5, "20 to 40": 28, "40 to 60": 22, "60 to 80": 13, "80 to 100": 15, "100 to 120": 8, "120 to 140": 3, "140 to 160": 2, "over 160": 4}, "percent_of_heat_by_branch": {"1": 33, "2": 36, "3": 23, "4": 3, "5": 1, "6": 0, "7 to 21": 3}, "modes_that_carry_the_most_heat": [{"branch": 2, "at": "q = (1/11, 0, 0)", "equivalent_wavevectors": 4, "frequency_cm-1": 23, "speed_km_per_s": 3.5, "lifetime_ps": 150, "percent_of_heat": 4.6}, {"branch": 2, "at": "q = (1/11, 0, 1/7)", "equivalent_wavevectors": 8, "frequency_cm-1": 34, "speed_km_per_s": 3.8, "lifetime_ps": 67, "percent_of_heat": 4.0}, {"branch": 3, "at": "q = (1/11, 0, 1/7)", "equivalent_wavevectors": 8, "frequency_cm-1": 57, "speed_km_per_s": 6.2, "lifetime_ps": 22, "percent_of_heat": 3.5}, {"branch": 1, "at": "q = (1/11, 0, 0)", "equivalent_wavevectors": 4, "frequency_cm-1": 18, "speed_km_per_s": 2.8, "lifetime_ps": 140, "percent_of_heat": 2.9}, {"branch": 1, "at": "q = (0, 0, 1/7)", "equivalent_wavevectors": 2, "frequency_cm-1": 23, "speed_km_per_s": 3.6, "lifetime_ps": 160, "percent_of_heat": 2.5}, {"branch": 2, "at": "q = (0, 0, 1/7)", "equivalent_wavevectors": 2, "frequency_cm-1": 23, "speed_km_per_s": 3.6, "lifetime_ps": 160, "percent_of_heat": 2.5}, {"branch": 1, "at": "q = (1/11, 1/11, 1/7)", "equivalent_wavevectors": 8, "frequency_cm-1": 28, "speed_km_per_s": 2.9, "lifetime_ps": 66, "percent_of_heat": 2.1}, {"branch": 3, "at": "q = (1/11, 0, 0)", "equivalent_wavevectors": 4, "frequency_cm-1": 37, "speed_km_per_s": 5.7, "lifetime_ps": 25, "percent_of_heat": 2.0}], "heat_capacity_weighted_anharmonic_linewidth_percent_of_frequency": 3.0, "cubic_forces_at_classical_thermal_displacements_percent_of_harmonic": 21, "four_phonon_percent_of_heat_carrying_phonons_scattering": 17, "tunnelling_percent_of_conductivity": 3}, "structure": {"cell": {"a": 4.727, "c": 7.692}, "sites": [["Zn", "4d", 0, 0.5, 0.25], ["Si", "2a", 0, 0, 0], ["O", "8i", 0.2, 0.2, 0.1215]], "relaxed_in": "r²SCAN", "starting_structure": "a calculated one from the Alexandria database"}, "ground_state": {"method": "r²SCAN", "program": "dft", "energy_above_hull_meV_per_atom": 30, "magnetic_order": "none"}, "notes_on_the_results": {"notes": ["The conductivity would be 21% higher without four-phonon scattering, and 1% lower in the relaxation-time approximation.", "Our own correction for the longest sound waves, which phono3py's mesh samples poorly, gives 13% of the conductivity.", "The grains' walls are taken to scatter every phonon. The conductivity in grains includes 0.26 W/(m K) of tunnelling, which was calculated again with the walls' scattering added to the modes' widths. The values by axis within one grain include tunnelling.", "By the fitted force constants, the lowest optical mode at Γ is 144 cm⁻¹, moving the atoms mostly along c, with 98% of its kinetic energy on Zn; and the lowest mode of the waves that double the cell, at q = (1/2, 0, 1/2), is 68 cm⁻¹, moving the atoms mostly along c, with 69% of its kinetic energy on Zn, 20% on O and 11% on Si. A mode can be low because its atoms are heavy, so these shares needn't show which atom is held most loosely.", "A separate calculation of its harmonic spectrum, by frozen waves, found no imaginary mode at its own wavevectors.", "The remaining notes are on the crystal's structure and ground state.", "The crystal lies 30 meV per atom above another structure of this formula, a measured one (COD 9007627) in space group R-3."]}, "run_times": {"this_property": ["Drawing of randomly displaced supercells: 2 s on 4 vCPUs (Intel Xeon).", "r²SCAN single point, 152 runs: from 5 s (21 atoms, 9 k-points) to 19 s (35 atoms, 12 k-points) on 4 vCPUs (AMD EPYC), summing to 28 min.", "r²SCAN DFPT permittivity and Born charges with their ground state (7 atoms, 5×5×5 k-mesh, further k-points of its own for the field's response): 12 s on 4 vCPUs (AMD EPYC).", "phono3py and FourPhonon, phonon Boltzmann transport with three-phonon scattering and randomly sampled four-phonon processes, after a fit of force constants to given forces (7 atoms, 1,694 three-phonon q-points): 3.6 min on 16 vCPUs (AMD EPYC).", "Together these used 2.9 vCPU-hours."]}}